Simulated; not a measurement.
{"formula": "Na2ZrMo3O12", "space_group": "C2/c", "property": "relaxed structure and formation energy", "method": {"name": "r²SCAN", "program": "dft", "known_error": "On oxides and halides in our tests, it missed measured formation enthalpies by 0.07 eV per atom and volumes by 1% on average. Its competing phases and elements may have used any of our builds. Put on one zero, their energies agreed within 0.13 meV per atom in nine of ten, but about one magnetic run in fifty ended in another state."}, "notes": ["The hull is built from a list of measured and predicted phases of these elements, in the same method. Most of those were relaxed by a learned potential and then loosely by DFT, which in a few left the potential's cell as it was.", "In our tests the cohesive energies of 22 transition metals missed by 0.4 eV per atom on average, and a compound carries its elements' errors in proportion.", "A label such as Mo1 counts that element's sites, in the structure's order.", "The formation energy is relative to bcc Na, ω-Zr (lower in r²SCAN than its usual form), bcc Mo and O₂ molecules.", "A real form can lie above another if it is made at high pressure or temperature. DFT can also misrank two forms, as r²SCAN puts rutile above anatase, and hcp Co above bcc.", "In a wide-gap oxide of Ti, V, Nb, Ta, Mo or W, the gap in r²SCAN is typically 0 to 15% below the measured edge of absorption, by our tests."], "structure": {"cell": {"a": 16.334, "b": 11.291, "c": 5.014, "beta": 103.75}, "sites": [["Na", "8f", 0.1625, 0.12, 0.4069], ["Zr", "4e", 0, 0.3742, 0.25], ["Mo", "4e", 0, 0.8562, 0.25], ["Mo", "8f", 0.1633, 0.3933, 0.8946], ["O", "8f", 0.0492, 0.23, 0.5222], ["O", "8f", 0.0731, 0.4619, 0.624], ["O", "8f", 0.0785, 0.0561, 0.9462], ["O", "8f", 0.103, 0.3092, 0.0869], ["O", "8f", 0.2184, 0.2958, 0.7441], ["O", "8f", 0.2323, 0.4705, 0.1628]], "relaxed_in": "r²SCAN", "before_relaxation": {"source": "a measured one from the Crystallography Open Database", "space_group": "C2/c", "cell": {"a": 16.37, "b": 11.35, "c": 5.02, "beta": 103.5}, "sites": [["Na", "8f", 0.153, 0.118, 0.399], ["Zr", "4e", 0, 0.3759, 0.25], ["Mo", "4e", 0, 0.854, 0.25], ["Mo", "8f", 0.1626, 0.3953, 0.8962], ["O", "8f", 0.048, 0.234, 0.525], ["O", "8f", 0.072, 0.465, 0.618], ["O", "8f", 0.078, 0.057, 0.933], ["O", "8f", 0.103, 0.308, 0.088], ["O", "8f", 0.219, 0.297, 0.755], ["O", "8f", 0.23, 0.472, 0.156]]}}, "values": {"formation_energy_eV_per_atom": -2.434, "energy_above_hull_meV_per_atom": 7, "cohesive_energy_eV_per_atom": 5.7, "band_gap_eV": 3.13, "gap_is_direct": false, "least_direct_gap_eV": 3.22, "density_g_per_cm3": 4.56, "volume_Å3_per_atom": 12.48, "magnetic_order": "none", "dimensions_of_bonding": 3, "is_polar": false, "nearest_neighbours_Å": {"Mo–O": 1.71, "Zr–O": 2.15, "Na–O": 2.41}, "neighbours": {"Na": "8 O at 2.41 to 2.71 Å [distorted NaO₈ triangular dodecahedron]", "Zr": "8 O at 2.15 to 2.37 Å [ZrO₈ triangular dodecahedron]", "Mo1": "4 O (2 at 1.73 and 2 at 1.83 Å) [MoO₄ tetrahedron, angles 106 to 116°]", "Mo2": "5 O (4 at 1.71 to 1.91 and 1 at 2.37 Å) [1 more O at 2.64 Å]", "O1": "1 Mo at 1.83 Å, 1 Zr at 2.15 Å and 1 Na at 2.41 Å", "O2": "1 Mo at 1.91 Å and 2 Zr at 2.20 and 2.37 Å", "O3 and O5": "1 Mo at 1.71 to 1.73 Å and 2 Na at 2.44 to 2.63 Å", "O4": "1 Mo at 1.80 Å, 1 Zr at 2.17 Å (Mo–O–Zr 127°) and 1 Na at 2.71 Å", "O6": "2 Mo at 1.77 and 2.37 Å and 2 Na at 2.49 and 2.62 Å"}, "shortest_distances_of_other_pairs_Å": {"Mo–Mo": 3.48, "Na–Mo": 3.5, "Zr–Mo": 3.55, "Na–Na": 3.69, "Zr–Zr": 3.79, "Na–Zr": 3.86}, "lowest_mixture_of_other_formulas": [{"formula": "Na4ZrMo4O16", "space_group": "I4_1/a", "share_of_atoms": 0.694, "formation_energy_eV_per_atom": -2.399, "structure_is_from": "the Materials Project"}, {"formula": "ZrMo2O8", "space_group": "C2/c", "share_of_atoms": 0.306, "formation_energy_eV_per_atom": -2.535, "structure_is_from": "the Materials Project"}], "energy_above_that_mixture_meV_per_atom": 6}, "measured": ["Measured at an unlisted temperature: a = 16.370 Å, b = 11.350 Å, c = 5.020 Å and β = 103.50° (Kristallografiya 24, 751, 1979; COD 1530179). The relaxed volume is 1.0% smaller. In the measured cell, the relaxed fractional coordinates put every atom within 0.16 Å of its measured place.", "Measured: volume 12.60 Å³/atom (diffraction)."], "notes_on_the_results": {"notes": ["DFT reaches this structure both by itself and after a learned potential has taken the relaxation's first steps. No distortion of lower symmetry was looked for, except any that an order of spins or orbitals brings, so the crystal may be unstable against one.", "Through its 8 O, Na shares edges with 3 Na, 1 Zr and 2 Mo, and corners with 6 Mo. Through its 8 O, Zr shares edges with 2 Na and 2 Zr, and corners with 8 Mo. Through its 4 O, Mo1 shares corners with 6 Na and 2 Zr. Through its 5 O, Mo2 shares edges with 2 Na, and corners with 3 Na, 3 Zr and 2 Mo (Mo–O–Mo 114°).", "The crystal lies 7 meV per atom above another structure of this formula, one built by analogy with a form of Na₂ThMo₃O₁₂, in space group C2/c too but with its atoms arranged differently. That structure has a formation energy of −2.441 eV per atom and 12.1 Å³ per atom, and is listed with 36 atoms in its primitive cell. On its own mesh of k-points, that structure's gap is 3.4 eV in r²SCAN.", "No moments survive from a start with parallel spins.", "The band gap is indirect, from a point near k = (1.11, 0, −0.26) to Γ. The least direct gap lies at Γ. Here k is in the reciprocal axes of the conventional cell."]}, "run_times": {"relaxation_and_ground_state": ["The learned potential PET-MAD, first guess at the structure, which DFT may not use (36 atoms): 18 s on 4 vCPUs (AMD EPYC).", "r²SCAN single point, 3 runs (36 atoms): from 9 s (24 k-points, spin-polarised) to 17 s (96 k-points) on 16 vCPUs (AMD EPYC), summing to 39 s.", "r²SCAN relaxation, 2 runs (36 atoms): 8 s (16 k-points, 8 steps) and 18 s (24 k-points, 9 steps) on 16 vCPUs (AMD EPYC).", "r²SCAN single point with band energies, 3 runs (36 atoms, 24 k-points): from 12 s (bands at 23 k-points) to 24 s (bands at 77 k-points) on 16 vCPUs (AMD EPYC), summing to 48 s.", "Together these used 31 vCPU-minutes."]}}